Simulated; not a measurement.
{"step": "SiH3Cl* → SiH2Cl* + H*", "covered_by": "Nb*, 26 in the cell, or 16.9 a nm²", "face": "NbSi₂(10-12)", "about": "Part of a network of reactions for the thermal atomic layer deposition of NbSi2 on itself. The slab was cut from the crystal at rev-vdW-DF2's lattice (a = 4.810, c = 6.607 Å), and is 7.6 Å thick, with its lowest 52% of atoms held and Si outermost. In rev-vdW-DF2 it had the lowest surface energy, by only 1 to 3%, of 24 endings of 6 low-index faces that aren't polar, each in its smallest cell, at chemical potentials midway between those of the film's equilibria with its two neighbouring solids. In rev-vdW-DF2's tests of this slab with Cl, CO and an adatom, a finer k-mesh than the energies' moved an energy of adsorption by up to 0.006 eV (0.5%), a wider cell (where the site was the same) by 0.01 eV (1.0%), and more held layers by 0.03 eV (2.5%), where the percentages are of those energies' mean size.", "method": "Plane-wave PAW DFT in our DFT code. rev-vdW-DF2 made the structures and vibrations, from starts that learned potentials proposed, and r²SCAN+rVV10, optB88-vdW and RPBE are single points on those structures. optB88-vdW is close kin to rev-vdW-DF2, so their agreement shows little. RPBE has no dispersion, so it binds large fragments too weakly, to the slab and to each other. A star marks what is adsorbed. Energies are electronic, with no zero-point energy unless they say so. PET-MAD ran with D3 dispersion. The slab is Nb27Si60, with its lowest 45 atoms held, in a cell of 1.53 nm² by 30 Å, with a dipole correction. Its k-mesh is 2×2 shifted for structures and 3×3 shifted for energies, which are extrapolated from a Gaussian smearing of 0.2 eV. Each energy had a search for lower electronic states. rev-vdW-DF2's also tested for a magnet, and the other methods have spin only where it found one. In a bond or a structure the slab's atoms are marked (s) and the layer's (l), and z is from the slab's highest atom under the layer alone. Atoms count as bonded within 1.22 times the sum of their covalent radii plus 0.1 Å, and hollows of different stacking aren't told apart. Wavenumbers are with the slab held still, so by the reduced mass the stretch of a bond to one of its atoms is too low, by up to about half where that atom is much the lighter. The layer is held still too, so the stretch of a heavy atom's bond to one of its light atoms can be several times too low. The layer serves as the surface. Its atoms stay near their places in the lowest arrangement found in which all touch the slab, and none of the slab's moves by over about 1.8 Å. Each energy is taken against that layer alone. Whatever the equation names is added to the whole layer. Whether such a layer would form, or last at a process's temperature, isn't tested here. Each reactant and product is at its lowest found, in a cell of its own with the whole layer. But SiH3Cl* was sought by landing the free molecule, so a lower form may lie behind a barrier. A path may pass through such a form, and the values still count from the given one.", "the_layer_alone_in_rev-vdW-DF2": {"copies_by_their_bonds": {"Nb to 1 Si": 9, "Nb to 1 Nb and 2 Si": 4, "Nb to 2 Nb and 5 Si": 3, "Nb to 1 Nb and 3 Si": 3, "Nb to 3 Nb and 4 Si": 3, "Nb to 2 Nb and 3 Si": 2, "Nb to 1 Nb and 1 Si": 1, "Nb to 2 Nb and 4 Si": 1}, "contacts_of_bonding_length_between_copies": {"Nb–Nb": 82}, "it_rebuilds_the_face": "It moves atoms of the slab by up to about 1.8 Å."}, "search": "The learned potential PET-MAD began 18 scans and 40 guesses with the bonds half made, and refined the lowest.", "known_errors": ["Against 15 barriers of small molecules on Ru, Rh, Ir and NiAl, derived from measurements (three are those of functionals that match molecular beams, one of them RPBE), the mean absolute error was 0.41 eV (46% of the mean size) in rev-vdW-DF2, 0.50 (55%) in r²SCAN+rVV10, 0.35 (39%) in optB88-vdW and 0.16 (18%) in RPBE. On average rev-vdW-DF2 put the 7 from the gas 0.56 eV (77%) too low, the 5 splittings on the surface 0.29 eV (31%) too low and the 3 recombinations 0.28 eV (22%) too high. In rev-vdW-DF2, 29 differences between them of over 0.2 eV (0.87 on average) were 58% off, and 86% had the right sign. So rev-vdW-DF2 missed our pass mark (0.2 eV and 25%, with differences under 50% off and 85% right in sign). RPBE met it. Trends between faces are barely tested. No measured case had a halogen, a precursor or a large ligand, or was on Mo or a silicide.", "That check is of clean faces. Among spectators only two values were checked, water's binding among O on Ru and CO's barrier to burning among O on Rh (with 0.44 of a layer, against the measured 0.5), and the mean absolute error was 0.18 eV (20% of the mean size) in rev-vdW-DF2, 0.33 (37%) in r²SCAN+rVV10, 0.18 (21%) in optB88-vdW and 0.27 (30%) in RPBE. These are too few for a pass.", "A lower arrangement may exist. A fragment that is no step's reactant has seldom had such a start.", "Of 161 random states and tops on covered faces, a search twice as long from another seed found one lower by over 0.1 eV for 29 (18%), by 1.12 eV at most, and only a higher one for 25. It found one for 1 of the 2 that had none.", "In 14 random cases with no spin in the narrower cells, VASP's r²SCAN+rVV10 gave the saddles' heights over their two ends within 0.008 eV of this program's on average (1.0% of their mean size), and 0.04 eV at worst."], "outcome": "Its barrier is unknown, which doesn't show that the step is slow. DFT converged no saddle on the lowest proposed path, and gave no sound estimate of its top.", "reaction_energy_eV": {"covered": {"rev-vdW-DF2": -0.67, "r²SCAN+rVV10": -0.67, "optB88-vdW": -0.76, "RPBE": -0.49, "range": "0.27 eV, 42% of their mean size (0.09 eV without RPBE)", "signs": "agree"}}, "doubts": ["Some of these results are doubtful; see the notes after them."], "notes_on_the_results": {"doubts": ["In rev-vdW-DF2 4 of 5 starts of SiH3Cl* didn't stay as they were. The lowest of those became Cl* + 3 H* + Si*, 4.33 eV below the given state, which may be short-lived.", "On PET-MAD 34 of 40 starts of SiH3Cl* broke up, so it may split as it lands. Its state is only the lowest that stayed whole.", "H* moves an atom of the slab or the layer by 1.6 Å, so it doesn't simply lie on the face as that was cut.", "In rev-vdW-DF2 2 of 5 starts of H* didn't stay as they were. The lowest of those moved an atom of the surface by 1.6 Å, 0.04 eV above the given state.", "SiH2Cl* moves distant atoms of the slab or the layer by up to 1.25 Å, so its energy may include a change of the face itself.", "In rev-vdW-DF2 2 of 5 starts of SiH2Cl* didn't stay as they were. The lowest of those became SiH* + Cl* + H*, 2.45 eV below the given state, which may be short-lived.", "The layer itself may not last. In rev-vdW-DF2 a structure of it in which one of the slab's atoms left its site lay 1.15 eV lower, and was set aside."]}, "run_times": ["a search for a fragment's layers with the learned potential PET-MAD (117 atoms): 2,998 s on 16 vCPUs (AMD EPYC).", "anneals by molecular dynamics, and relaxations with a learned potential, and not DFT (113 atoms): 100 s on one shared H100.", "relaxations with a learned potential, and not DFT (113 atoms): 2 s on one shared H100.", "rev-vdW-DF2 relaxation of a slab in our DFT code, 4 runs (113 atoms): 235 to 386 s each on 16 vCPUs (AMD EPYC).", "rev-vdW-DF2 single point on a slab in our DFT code, with a search for lower electronic states, 3 runs (113 atoms): 52 to 1,480 s each on 16 vCPUs (AMD EPYC, Intel Xeon).", "a search for a fragment's poses with the learned potential PET-MAD (118 atoms): 487 s on 16 vCPUs (Intel Xeon).", "a search for a step's saddles with the learned potential PET-MAD, 2 runs (118 atoms): 2,518 to 3,643 s each on 16 vCPUs (Intel Xeon).", "rev-vdW-DF2 search for a saddle and its ends in our DFT code, with the learned potential PET-MAD choosing the steps, 2 runs (118 atoms): 2,375 to 5,728 s each on 16 vCPUs (AMD EPYC).", "r²SCAN+rVV10 single point on a slab in our DFT code, with a search for lower electronic states (113 atoms): 257 s on 16 vCPUs (AMD EPYC).", "optB88-vdW single point on a slab in our DFT code, with a search for lower electronic states (113 atoms): 126 s on 16 vCPUs (Intel Xeon).", "RPBE single point on a slab in our DFT code, with a search for lower electronic states (113 atoms): 78 s on 16 vCPUs (AMD EPYC).", "rev-vdW-DF2 relaxation of a held top in our DFT code, with the learned potential PET-MAD choosing the steps, 2 runs (118 atoms): 166 to 908 s each on 16 vCPUs (AMD EPYC, Intel Xeon)."]}